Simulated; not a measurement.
{"molecule": "AsH2(NEt2)", "what": "The cross section and rate for the ionisation of (diethylamino)arsine by electrons, with its polarisability, in the gas", "formula": "C4H12AsN", "ligands": {"NEt2": "diethylamido"}, "about": "Each species is calculated as one molecule in vacuum, in its lowest form found. Molecules are chosen to fill series, and some have never been made.", "series": ["The ions of MH2(NEt2), in the gas", "The ions of As(NEt2)X2, in the gas", "The ions of AsH2X, in the gas", "The ions of AsH₃₋ₙ(NEt2)ₙ, in the gas"], "method": {"structure": "The lowest form found of the neutral, a singlet, from starts that the learned potential OrbMol-v2 proposed. It was relaxed in ωB97X-D3(BJ), in PySCF.", "cross_section": "The binary-encounter-Bethe (BEB) model of Kim and Rudd (Phys. Rev. A 50, 3954), a formula with no fitted constant, on the binding and kinetic energies of Hartree–Fock orbitals from PySCF 2.15.1. Those are in def2-TZVP. The level with the largest share (88%) of the orbital that ωB97X-D3(BJ)'s ion lacks is moved to ωB97M-V's vertical ionisation energy, as is any that lies above that, and the others keep Hartree–Fock's energies, which are often too deep. The rates depend strongly on those levels, so they're rougher than the peak. It's the total over all the ions that a collision gives, but leaves out excitation followed by autoionisation. Orbitals of like energies are listed together. Atoms beyond Ne have that basis uncontracted, and SBKJC core potentials, after Huo and Kim (Chem. Phys. Lett. 319, 576). Ionisation from those cores is left out.", "on_G₀W₀'s_levels": "The same sum, on ωB97X-D3(BJ)'s orbitals in that basis, with their binding energies from PySCF's G₀W₀ (density-fitted, by analytic continuation), and with no level moved. Each estimates a band of the photoelectron spectrum, without spin–orbit coupling, though beyond about 20 eV a real band often breaks up into satellites. Levels that DFT puts deeper than 40 eV only keep DFT's energies, and are marked so. A level's make-up is Löwdin's, in the free atoms' orbitals.", "dipole_and_polarisability": "ωB97M-V without its VV10 term, in PySCF, with all electrons in x2c-TZVPPall and diffuse functions. The polarisability is the electronic part alone, from the dipole in small static fields."}, "checks_against_measurements": ["On 13 measured peak cross sections of main-group molecules (etchants, CO2 and halides of Si, Ga, Ge and Sn), BEB on Hartree–Fock's levels is off by a mean of 1.54 Å² (20.6%), and it misses the limits that were set beforehand (20% in values, 50% in their differences, and 85% of those with the right sign). Its mean signed error is -9.8%, and its largest is 3.71 Å². Its differences between related molecules are 38% off, and 10 of the 11 that are clearly not zero have the right sign. On those 13, BEB on G₀W₀'s levels is off by 22.7%, and misses the limits too. On 7 more (alcohols, oxides of nitrogen and C2H2), which are too few to judge, the two are off by 12.5% and 20.6%, or 16.1% and 19.5% with a rough value for SiMe4.", "The rates, and the cross sections away from the peak, aren't checked.", "On 240 measured photoelectron bands up to 20 eV, of 50 small closed-shell molecules with no metal (matched in order), G₀W₀ is off by a mean of 0.24 eV (1.6%) and at most 1.0 eV, which passes the limit of 3% that was set beforehand. On 58 measured first bands of closed shells, many with heavy atoms, G₀W₀ is off by a mean of 0.15 eV (1.3%) and at most 0.5 eV, which passes the limit of 3% that was set beforehand. Radicals' aren't checked.", "On 16 measured polarisabilities (of hydrides, halides, three metallocenes and OsO4), ωB97M-V is off by a mean of 0.31 Å³ (3.6%), which passes the limit of 6% that was set beforehand, as do its trends. It had no case like this one, so this counts as unchecked."], "vertical_ionisation_energy_eV": {"ωB97M-V": 8.22, "PBE0-D3(BJ)": 8.07, "r²SCAN-D4": 7.98, "B2GP-PLYP-D3(BJ)": 8.22, "CCSD(T)": 8.31}, "Hartree–Fock_orbitals_[binding_eV,kinetic_eV,electrons]": [[9.5, 37.8, 2, "moved to the ionisation energy"], [10.0, 21.6, 2], [12.4, 30.3, 2], [12.9, 29.0, 2], [13.3, 29.8, 2], [13.7, 25.8, 2], [14.0, 29.8, 2], [14.7, 29.5, 4], [15.5, 29.2, 2], [16.9, 27.0, 4], [17.5, 26.0, 2], [20.3, 29.5, 2], [23.1, 31.6, 2], [23.2, 26.0, 2], [26.3, 37.0, 2], [27.9, 36.1, 2], [32.7, 44.1, 2], [305.7, 435.9, 8], [423.0, 601.9, 2]], "BEB_cross_section_Å²": {"10 eV": 0.344, "12 eV": 1.05, "15 eV": 2.65, "20 eV": 6.46, "30 eV": 12.1, "50 eV": 16.7, "70 eV": 17.5, "100 eV": 16.9, "200 eV": 13.2, "500 eV": 7.65, "1000 eV": 4.61}, "its_peak": {"eV": 72, "Å²": 17.5}, "BEB_rate_coefficient_for_Maxwellian_electrons_m³_per_s": {"kT = 2 eV": {"value": 5.8e-16, "with_the_methods'_highest_and_lowest_ionisation_energies": [5.6e-16, 6.5e-16]}, "kT = 3 eV": {"value": 4.1e-15, "with_the_methods'_highest_and_lowest_ionisation_energies": [4e-15, 4.3e-15]}, "kT = 5 eV": {"value": 2.4e-14, "with_the_methods'_highest_and_lowest_ionisation_energies": [2.4e-14, 2.5e-14]}, "kT = 10 eV": {"value": 1.2e-13, "with_the_methods'_highest_and_lowest_ionisation_energies": [1.2e-13, 1.2e-13]}}, "on_G₀W₀'s_levels": {"G₀W₀_levels_[binding_eV,kinetic_eV,electrons,make-up]": [[8.5, 43.1, 2, "66% N 2p"], [9.8, 18.5, 2, "65% As 4p"], [11.8, 30.9, 2, "36% H 1s, 29% C 2p"], [12.2, 30.8, 2, "47% C 2p, 45% H 1s"], [12.5, 31.8, 2, "46% C 2p, 31% H 1s"], [12.9, 23.4, 2, "42% H 1s, 33% C 2p"], [13.2, 30.3, 2, "57% C 2p, 37% H 1s"], [13.8, 30.2, 4, "56% C 2p, 28% H 1s"], [14.5, 29.6, 2, "56% C 2p, 24% H 1s"], [15.6, 27.3, 4, "57% C 2p, 24% H 1s"], [16.2, 26.7, 2, "52% C 2p, 23% H 1s"], [18.4, 32.4, 2, "33% H 1s, 25% C 2p"], [20.6, 21.3, 2, "36% As 4s, 24% H 1s"], [20.6, 36.6, 2, "37% C 2s, 32% H 1s"], [23.1, 36.9, 2, "42% C 2s, 26% H 1s"], [24.4, 37.1, 2, "58% C 2s, 25% H 1s"], [27.7, 44.3, 2, "41% N 2s, 27% C 2s"], [279.7, 435.5, 8, "99% C 1s", "DFT's"], [391.9, 601.4, 2, "100% N 1s", "DFT's"]], "BEB_cross_section_Å²": {"10 eV": 0.282, "12 eV": 1.0, "15 eV": 3.11, "20 eV": 7.5, "30 eV": 13.7, "50 eV": 18.5, "70 eV": 19.3, "100 eV": 18.5, "200 eV": 14.3, "500 eV": 8.24, "1000 eV": 4.95}, "its_peak": {"eV": 69, "Å²": 19.3}, "BEB_rate_coefficient_for_Maxwellian_electrons_m³_per_s": {"kT = 2 eV": 5.9e-16, "kT = 3 eV": 4.4e-15, "kT = 5 eV": 2.8e-14, "kT = 10 eV": 1.4e-13}, "agreement": "Its first level, at 8.53 eV, is 4% above ωB97M-V's vertical ionisation energy. Its peak is 10% above that on Hartree–Fock's levels, and its rate at kT = 3 eV is 9% above theirs."}, "in_ωB97M-V": {"dipole_moment_D": 0.89, "mean_polarisability_Å³": 13.7}, "atoms_in_ωB97X-D3(BJ)_Å": "As 0.000 0.000 0.000; H -0.047 1.462 0.412; H -1.453 -0.227 0.439; C -1.677 2.294 -1.828; C -1.499 0.849 -2.277; N -0.253 0.247 -1.809; C 0.187 -0.902 -2.601; C -0.727 -2.127 -2.549; H -2.565 2.733 -2.310; H -0.796 2.895 -2.101; H -1.820 2.369 -0.739; H -2.386 0.257 -1.965; H -1.478 0.820 -3.381; H 0.300 -0.566 -3.648; H 1.196 -1.182 -2.255; H -1.734 -1.900 -2.934; H -0.836 -2.494 -1.514; H -0.313 -2.949 -3.155", "run_times": ["ωB97X-D3(BJ) relaxations of a neutral species, with its vibrations, and its single points in four functionals and with spin–orbit coupling, and its ions at that structure, its Hartree–Fock orbitals and its dipole in small fields, in PySCF (18 atoms): 501 s on 8 vCPUs (Intel Xeon).", "ωB97X-D3(BJ) single points of a neutral and its cation, with the neutral's Hartree–Fock orbitals and G0W0 levels, in PySCF (18 atoms): 138 s on 4 vCPUs (AMD EPYC)."]}